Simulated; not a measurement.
{"formula": "Zr3N4", "space_group": "Pnma", "property": "point defect", "of": {"defect": "Pr on Zr's site", "site": ["Zr", "4c", 0.2308, 0.25, 0.8529]}, "method": {"name": "HSE06 supercell at one k-point, with the atoms held where r²SCAN left them after a search in PBEsol, and corrected for its size, with the 4f electrons of Pr held in the core, as many as Pr³⁺ has", "program": "VASP 6.6.1, with our DFT code for the band gap and the permittivities, and pydefect 0.10.1 for the correction", "known_error": "This sort of defect wasn't checked systematically, but donors' levels deeper than 0.1 eV were 0.3 eV from measured ones on average, and anion vacancies' 0.5 eV; any level at which the 4f shell of Pr gains or loses an electron is missing, and so is any charge that needs one."}, "notes": ["Charges from +1 to −1 were calculated, in a supercell of 84 atoms whose images lie 9.8 Å apart. There, at one mean-value k-point, away from Γ, VASP relaxed nine defect structures with PBEsol, and then, with r²SCAN, the best at each charge that the defect held. A relaxation stops, often at its first step in the second functional, once it is predicted to gain under 4 meV more in the first or 8 meV in the second, and that gain is counted. One that runs out of steps may have up to 50 meV left. The size correction (after Kumagai and Oba) uses a static permittivity of 46 to 70 by axis. Of three sites it is on the one that is lowest at a charge of −1, by 0.38 and 0.81 eV in PBEsol. Its other charges were started only there, and on another site its levels may differ.", "The 4f electrons of Pr are held in the core, so any band edge, level or trapping that they would bring is left out.", "Only the nearest neighbours are listed, so longer bonds may be left out.", "A shallow level's depth isn't the hybrid's own, since the model takes its mass and permittivity from the study in r²SCAN.", "The remaining notes are on the crystal's structure and ground state.", "The gap in r²SCAN is typically 20 to 30% too narrow, by our tests."], "caution": "Some of these results are doubtful; see the notes after them.", "values": {"host_band_gap_eV": 1.98, "stable_charges": [0, -1], "transition_levels": [{"charges": "0/-1", "above_valence_band_eV": 0.0, "below_conduction_band_eV": 1.98, "kind": "shallow acceptor"}]}, "structure": {"cell": {"a": 9.797, "b": 3.282, "c": 10.817}, "sites": [["Zr", "4c", 0.0691, 0.25, 0.1249], ["Zr", "4c", 0.1069, 0.25, 0.5935], ["Zr", "4c", 0.2308, 0.25, 0.8529], ["N", "4c", 0.006, 0.25, 0.7745], ["N", "4c", 0.2624, 0.25, 0.2151], ["N", "4c", 0.3567, 0.25, 0.4819], ["N", "4c", 0.397, 0.25, 0.9723]], "relaxed_in": "r²SCAN", "starting_structure": "a calculated one from the Materials Project"}, "ground_state": {"method": "r²SCAN", "program": "our DFT code", "energy_above_hull_meV_per_atom": 0, "magnetic_order": "none"}, "notes_on_the_results": {"notes": ["VASP then ran HSE06 on two of the defect's structures and on the perfect cell, with the atoms held. Those are the states that were stable in r²SCAN or might become so, and the hybrid hasn't tested any other charge. The valence-band top is the perfect cell's highest level, moved by r²SCAN's step from its k-point to the true top, and the gap of 2.0 eV is HSE06's by our DFT code.", "As the Fermi level rises through the gap, the defect's charge goes from 0 to −1. (0/−1) is shallow: no deeper state of its hole was found, and a hydrogen-like model with a calculated band mass of 0.7 free-electron masses binds it by under 0.01 eV. No positive state was found to be stable in the gap.", "Counting from the valence-band top, the study from r²SCAN's energies, in the same gap, has (0/−1) shallow, under 0.01 eV from the valence-band top by a hydrogen-like model.", "At a charge of −1, it has 7 N at 2.25 to 2.70 Å, where Zr had 6 N at 2.08 to 2.36 Å.", "In HSE06 some of the charge is in a band at a charge of 0, so that state is left out.", "These further numbers aren't settled. A state at a charge of 0 isn't counted, since some of the charge is in a band. If it is counted, then by HSE06's own states, at 0 and −1, (0/−1) lies 0.05 eV inside the valence band. The energy of so spread a hole depends on the cell. At its one k-point, the perfect crystal's highest filled level lies 0.22 eV below the valence-band top, and the hole gains up to 0.13 eV by exchange with itself."]}, "run_times": {"this_property": ["Our DFT code, r²SCAN single point (28 atoms, 32 k-points): 14 s on 4 vCPUs (AMD EPYC).", "Our DFT code, HSE06 single point with band energies (28 atoms, 48 k-points, bands at 1 k-point): 4.0 min on 16 vCPUs (AMD EPYC).", "Our DFT code, r²SCAN single point with band energies (28 atoms, 81 k-points, bands at 4 k-points): 9 s on 16 vCPUs (AMD EPYC).", "Our DFT code, r²SCAN DFPT Γ-point phonons, permittivity and Born charges with their ground state (28 atoms, 84 k-points, further k-points of its own for the field's response): 3.0 min on 16 vCPUs (AMD EPYC).", "pydefect, finite-size charge corrections, 11 runs: 2 to 3 s each on 4 vCPUs (AMD EPYC), summing to 28 s.", "Its runs, timed or not, include those on the perfect crystal, and the semilocal search for the defect's structures."]}}